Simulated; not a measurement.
{"formula": "C7H8BrNO2S", "space_group": "P2_1/c", "property": "spin–orbit splittings at the band edges", "method": {"name": "r²SCAN with spin–orbit coupling", "program": "dft", "known_error": "In our tests on 11 semiconductors with no atom heavier than tellurium, r²SCAN's split-off energies were typically 5% under the measured ones (in Carrier and Wei, arXiv:cond-mat/0403409), while its gaps are usually too narrow, and its spin splittings have had only one test against measurement (Sakano et al., arXiv:1205.3005)."}, "notes": ["The bands, and so the gap, were made self-consistent with spin–orbit coupling, with no atom moved.", "The crystal has an inversion, which with time reversal keeps every level twofold, so no band's spins are split.", "Coordinates of k are in the reciprocal axes of the conventional cell.", "The remaining notes are on the crystal's structure and ground state.", "In a crystal of molecules, the gap in r²SCAN+rVV10 was typically 35 to 45% narrower than by G₀W₀ in our tests."], "structure": {"cell": {"a": 9.626, "b": 5.623, "c": 15.992, "beta": 96.8}, "sites": [["C", "4e", 0.0077, 0.2436, 0.3976], ["C", "4e", 0.3228, 0.2468, 0.8341], ["C", "4e", 0.3336, 0.0289, 0.2983], ["C", "4e", 0.4281, 0.1642, 0.8945], ["C", "4e", 0.4437, 0.0227, 0.6206], ["C", "4e", 0.4519, 0.6092, 0.8199], ["C", "4e", 0.4548, 0.6964, 0.0821], ["H", "4e", 0.049, 0.6638, 0.1584], ["H", "4e", 0.0634, 0.6995, 0.558], ["H", "4e", 0.0856, 0.12, 0.4277], ["H", "4e", 0.1536, 0.1646, 0.7496], ["H", "4e", 0.2504, 0.536, 0.7523], ["H", "4e", 0.3718, 0.7402, 0.5358], ["H", "4e", 0.4192, -0.0099, 0.922], ["H", "4e", 0.4618, 0.7809, 0.7906], ["O", "4e", 0.0032, 0.1394, 0.1884], ["O", "4e", 0.1713, 0.6074, 0.4383], ["N", "4e", 0.208, 0.0989, 0.8033], ["S", "4e", 0.0952, 0.0023, 0.8656], ["Br", "4e", 0.2805, 0.208, 0.5901]], "relaxed_in": "r²SCAN+rVV10", "starting_structure": "a measured one from the Crystallography Open Database"}, "values": {"r²SCAN_gap_without_the_coupling_eV": 4.01, "r²SCAN_gap_with_the_coupling_eV": 4.01, "valence_top_at": "near k = (0.5, 0.13, 0)", "conduction_bottom_at": "near k = (0.17, 0.5, 0)", "valence_spin_splitting_meV": 0, "valence_spin_splitting_coefficient_α_eV_Å": 0, "conduction_spin_splitting_meV": 0, "conduction_spin_splitting_coefficient_α_eV_Å": 0}, "ground_state": {"method": "r²SCAN+rVV10", "program": "dft", "energy_above_hull_meV_per_atom": 279, "magnetic_order": "none"}, "notes_on_the_results": {"notes": ["Without the coupling, neither edge is a threefold level that lies clear of the other bands, so no split-off energy is given.", "The remaining notes are on the crystal's structure and ground state.", "Its volume ends 6% smaller than in the measured structure from which it began. The calculation leaves out thermal and zero-point expansion."]}, "run_times": {"this_property": ["r²SCAN single point, 2 runs (80 atoms): 11 s (12 k-points) and 26 s (48 k-points) on 16 vCPUs (Intel Xeon).", "r²SCAN single point with band energies, 3 runs (80 atoms, 12 k-points): from 21 s (bands at 24 k-points) to 35 s (bands at 46 k-points) on 16 vCPUs (Intel Xeon), summing to 87 s.", "r²SCAN+SOC single point with band energies (80 atoms, 12 k-points, with a search for the band edges over many further k-points): 87 s on 16 vCPUs (Intel Xeon).", "Together these used 56 vCPU-minutes."]}}